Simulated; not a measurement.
{"formula": "Ba4PdPt", "space_group": "C2/c", "property": "relaxed structure and formation energy", "method": {"name": "r²SCAN+rVV10", "program": "our DFT code", "known_error": "On layered crystals in our tests, it missed measured formation enthalpies by 0.08 eV per atom and volumes by 1.9% on average. Its competing phases and elements may have used any of our builds. Put on one zero, their energies agreed within 0.13 meV per atom in nine of ten, but about one magnetic run in fifty ended in another state."}, "notes": ["A learned potential took the relaxation's first steps, and DFT finished it. No distortion of lower symmetry was looked for, except any that an order of spins or orbitals brings, so the crystal may be unstable against one.", "The values with spin–orbit coupling rest on a further run, with no atom moved and the spins started along c. All the others leave it out. In our tests on six compounds, our DFT code and VASP differed by 0.01 eV per atom on average in the coupling's effect on the formation energy.", "The hull is built from a list of measured and predicted phases of these elements, in the same method. Most of those were relaxed by a learned potential and then loosely by DFT, which in a few left the potential's cell as it was.", "In our tests the cohesive energies of 22 transition metals missed by 0.4 eV per atom on average, and a compound carries its elements' errors in proportion.", "The states at the Fermi level are averaged over about 0.1 eV.", "A label such as Ba1 counts that element's sites, in the structure's order.", "The formation energy is relative to bcc Ba, fcc Pd (ferromagnetic in r²SCAN+rVV10, unlike the real metal; the moments lower that metal by about 10 meV per Pd atom) and fcc Pt."], "caution": "Some of these results are doubtful; see the notes after them.", "values": {"formation_energy_eV_per_atom": -0.517, "energy_above_hull_meV_per_atom": 30, "cohesive_energy_eV_per_atom": 3.76, "band_gap_eV": 0.0, "states_at_fermi_level_per_eV_per_atom": 0.51, "unenhanced_sommerfeld_coefficient_mJ_per_K2_per_mol_of_atoms": 1.19, "density_g_per_cm3": 5.37, "volume_Å3_per_atom": 43.84, "magnetic_order": "ferromagnetic", "kind_of_order_is_decided_in_this_method": false, "net_moment_μB_per_formula_unit": 0.44, "formation_energy_with_spin_orbit_eV_per_atom": -0.49, "band_gap_with_spin_orbit_eV": 0.0, "states_at_fermi_level_with_spin_orbit_per_eV_per_atom": 0.5, "dimensions_of_bonding": 2, "is_polar": false, "nearest_neighbours_Å": {"Ba–Pt": 3.04, "Ba–Pd": 3.07}, "neighbours": {"Ba1": "2 Pt at 3.16 and 3.18 Å and 2 Pd at 3.21 Å", "Ba2": "1 Pt at 3.04 Å and 1 Pd at 3.07 Å (Pt–Ba–Pd 97°)", "Pd": "6 Ba (2 at 3.07 and 4 at 3.21 Å) [octahedron, angles 85 to 98°]", "Pt": "6 Ba (2 at 3.04, 2 at 3.16 and 2 at 3.18 Å) [octahedron, angles 85 to 96°]"}, "lowest_mixture_of_other_formulas": [{"formula": "Ba3Pd2", "space_group": "R-3", "share_of_atoms": 0.417, "formation_energy_eV_per_atom": -0.483, "structure_is_by_analogy": true}, {"formula": "Ba3Pt", "space_group": "R-3", "share_of_atoms": 0.333, "formation_energy_eV_per_atom": -0.534, "structure_is_from": "our own calculations"}, {"formula": "Ba2Pt", "space_group": "R-3m", "share_of_atoms": 0.25, "formation_energy_eV_per_atom": -0.668, "structure_is_from": "Alexandria"}], "energy_above_that_mixture_meV_per_atom": 30}, "structure": {"cell": {"a": 9.17, "b": 18.113, "c": 7.819, "beta": 125.89}, "sites": [["Ba", "8f", 0.2461, 0.0522, 0.2458], ["Ba", "8f", 0.2471, 0.1824, 0.7501], ["Pd", "4e", 0, 0.4289, 0.25], ["Pt", "4e", 0, 0.9298, 0.25]], "relaxed_in": "r²SCAN+rVV10", "before_relaxation": {"source": "a calculated one from the Alexandria database", "space_group": "C2/c", "cell": {"a": 9.343, "b": 18.235, "c": 7.955, "beta": 125.95}, "sites": [["Ba", "8f", 0.2454, 0.0525, 0.2455], ["Ba", "8f", 0.247, 0.1836, 0.7497], ["Pd", "4e", 0, 0.4283, 0.25], ["Pt", "4e", 0, 0.9289, 0.25]]}}, "notes_on_the_results": {"notes": ["The strongest bonds, judged by their lengths, form layers, and the shortest contact between those is Ba–Ba at 4.59 Å.", "Another structure of this formula, one from Alexandria in space group C2/m, lies 25 meV per atom below the crystal. That structure has a formation energy of −0.542 eV per atom and 44.9 Å³ per atom, and is listed with 6 atoms in its primitive cell. On its own mesh of k-points, that structure's gap is zero in r²SCAN+rVV10.", "The magnetic order is undecided, since no order with opposed spins was tried. DFT often gives a metal weak moments that the real one lacks, so this one's may not be real.", "The Ba–Ba contact of 4.59 Å isn't counted as a bond, but is at most 5% longer than the bonds in Ba metal, so the crystal's bonding may well be three-dimensional after all."]}, "run_times": {"relaxation_and_ground_state": ["The learned potential PET-MAD, first guess at the structure, which DFT may not use (12 atoms): 11 s on 4 vCPUs (AMD EPYC).", "Our DFT code, r²SCAN+rVV10 single point (12 atoms, 16 k-points, spin-polarised): 35 s on 4 vCPUs (AMD EPYC).", "Our DFT code, r²SCAN+rVV10 single point, 3 runs (12 atoms, 60 k-points, light settings): from 9 s to 17 s (spin-polarised) on 16 vCPUs, summing to 38 s.", "Our DFT code, r²SCAN+rVV10 relaxation, 3 runs (12 atoms): from 34 s (189 k-points, 4 steps) to 54 s (189 k-points, spin-polarised, 3 steps) on 16 vCPUs, summing to 2.0 min.", "Our DFT code, r²SCAN+rVV10 single point with band energies (12 atoms, 189 k-points, bands at 139 k-points, spin-polarised): 91 s on 16 vCPUs (AMD EPYC).", "Our DFT code, r²SCAN+rVV10 single point with density of states (12 atoms, 40 k-points, 320-point k-mesh for the density of states, spin-polarised): 46 s on 16 vCPUs (Intel Xeon).", "Our DFT code, r²SCAN+rVV10+SOC single point with density of states (12 atoms, 40 k-points, 320-point k-mesh for the density of states): 5.1 min on 16 vCPUs (Intel Xeon).", "Together these used 2.7 vCPU-hours."]}}